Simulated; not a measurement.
{"formula": "AlHI", "space_group": "P-1", "property": "effective masses", "method": {"name": "r²SCAN+rVV10 without spin–orbit coupling or phonons, as the bare bands' conductivity masses, averaged over each edge's carriers at 300 K", "program": "The DFT code and BoltzTraP2 26.3.1", "known_error": "In our tests against HSE06 with spin–orbit coupling, r²SCAN's mean masses were 8% off for the electrons of 12 semiconductors and 13% off for the holes of nine, which were mostly too light."}, "notes": ["A carrier's mass is the harmonic mean over directions.", "The distance to the next band is the least at one k-point, among the states within 0.1 eV of the edge.", "Spin–orbit coupling on its heavy atoms can change the masses markedly.", "Coordinates of k are in the reciprocal axes of the conventional cell.", "The remaining notes are on the crystal's structure and ground state.", "The gap in r²SCAN+rVV10 is typically 20 to 30% too narrow, by our tests."], "structure": {"cell": {"a": 4.469, "b": 5.699, "c": 6.522, "alpha": 103.58, "beta": 95.81, "gamma": 110.01}, "sites": [["Al", "2i", 0.1913, 0.3773, 0.007], ["H", "2i", 0.4433, 0.3437, 0.8401], ["I", "2i", 0.2789, 0.1344, 0.2862]], "relaxed_in": "r²SCAN+rVV10", "starting_structure": "a calculated one from the Alexandria database"}, "values": {"electron_mass_mₑ": 0.59, "electron_masses_by_direction_mₑ": {"at 20° from [1−11]": 0.32, "at 12° from [10−1]": 0.88, "at 20° from [110]": 1.2}, "electron_mass_within_layers_mₑ": 0.53, "electron_density_of_states_mass_mₑ": 0.76, "effective_density_of_conduction_states_at_300_K_per_cm3": 1.7e+19, "conduction_bottom_at": "zone-boundary point k = (0, 0, 0.5)", "distance_to_the_next_conduction_band_eV": 0.35, "hole_mass_mₑ": 0.79, "hole_masses_by_direction_mₑ": {"at 19° from the normal to the ac plane": 0.42, "at 11° from a": 0.96, "at 19° from c": 2.5}, "hole_mass_within_layers_mₑ": 0.72, "hole_density_of_states_mass_mₑ": 0.98, "effective_density_of_valence_states_at_300_K_per_cm3": 2.5e+19, "valence_top_at": "zone-boundary point k = (0, 0.5, −0.5)", "distance_to_the_next_valence_band_eV": 1.03}, "ground_state": {"method": "r²SCAN+rVV10", "program": "dft", "energy_above_hull_meV_per_atom": 71, "magnetic_order": "none"}, "run_times": {"this_property": ["r²SCAN+rVV10 single point with band energies, 5 runs (6 atoms, 60 k-points): from 5 s (bands at 190 k-points) to 10 s (bands at 320 k-points) on 16 vCPUs (Intel Xeon), summing to 34 s.", "BoltzTraP2, band interpolation and Boltzmann transport (6 atoms, 3 bands, 715 irreducible k-points): 12 s on 4 vCPUs (Intel Xeon).", "Together these used 9.9 vCPU-minutes."]}}